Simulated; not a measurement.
{"formula": "KNaAgP", "space_group": "P2_1/m", "property": "electric field gradients and quadrupole couplings", "method": {"name": "r²SCAN+rVV10", "program": "dft", "known_error": "In our tests on 74 crystals, 83 quadrupole couplings of various elements lay typically 10% from the measured ones, and within 25% four times in five, though small ones can be far off."}, "notes": ["The gradients are for atoms at rest. Vzz is the tensor's principal value of largest size. A coupling is the size of eQVzz/h, for the isotope's tabulated quadrupole moment Q (Stone, IAEA, INDC(NDS)-0833, 2021).", "The remaining notes are on the crystal's structure and ground state.", "The gap in r²SCAN+rVV10 is typically 20 to 30% too narrow, by our tests."], "caution": "Some of these results are doubtful; see the notes after them.", "structure": {"cell": {"a": 5.727, "b": 5.63, "c": 6.209, "beta": 102.64}, "sites": [["K", "2e", 0.4521, 0.25, 0.811], ["Na", "2e", 0.8189, 0.25, 0.4879], ["Ag", "2a", 0, 0, 0], ["P", "2e", 0.2415, 0.25, 0.2858]], "relaxed_in": "r²SCAN+rVV10", "starting_structure": "a calculated one from the Open Quantum Materials Database"}, "values": {"sites": {"K": {"Vzz_1e21_V_per_m2": -1.21, "asymmetry": 0.66, "isotope": "39K", "quadrupole_coupling_size_MHz": 1.77, "highest_NQR_line_MHz": 0.945}, "Na": {"Vzz_1e21_V_per_m2": -0.59, "asymmetry": 0.99, "isotope": "23Na", "quadrupole_coupling_size_MHz": 1.47, "highest_NQR_line_MHz": 0.848}, "Ag": {"Vzz_1e21_V_per_m2": -22.6, "asymmetry": 0.33}, "P": {"Vzz_1e21_V_per_m2": -2.45, "asymmetry": 0.5}}}, "ground_state": {"method": "r²SCAN+rVV10", "program": "dft", "energy_above_hull_meV_per_atom": 18, "magnetic_order": "none"}, "notes_on_the_results": {"notes": ["Where the asymmetry is near 1, Vzz's sign and axis say little."]}, "run_times": {"this_property": ["r²SCAN+rVV10 single point with electric field gradients (8 atoms, 200 k-points): 21 s on 4 vCPUs (Intel Xeon)."]}}